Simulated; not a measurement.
{"formula": "Rb3Ti2Cl9", "space_group": "Cmc2_1", "property": "infrared spectrum", "method": {"name": "r²SCAN+U+rVV10 (U = 1.4 eV on Ti), from the harmonic vibrations at Γ and the Born charges, with those charges from Berry phases, and with the electronic permittivity in HSE06", "program": "dft", "known_error": "In our tests of r²SCAN on 200 measured infrared and Raman lines of 41 crystals, half of the frequencies were within 1.6% and nine in ten within 7%, soft ones worst, but no intensity was compared with a measurement; none of those tests was on a magnet."}, "notes": ["In our tests HSE06's electronic permittivity was 5% below the measured one in MnO, and 7 to 25% below PBEsol+U's in four oxides.", "By symmetry, the optical modes are 17A2, seen in Raman spectra alone; and 24A1 + 16B1 + 24B2, seen in both Raman and infrared spectra.", "Only a few kinds of bond are examined in naming a mode's motion, so it may also stretch others.", "The lines are at their harmonic, transverse frequencies, and a negative one is imaginary. Stability away from Γ wasn't calculated. Intensities are areas, averaged over directions and for a mole of the formula as it's written. A relative one has the largest as 100, and is null where symmetry forbids the line. Brackets give the direction of the field that is absorbed. Only the main shares of the kinetic energy are given.", "The remaining notes are on the crystal's structure and ground state.", "In our tests on five chlorides and bromides, the gap in r²SCAN with a U was up to 1.5 eV too narrow.", "r²SCAN+U+rVV10 can choose the wrong magnetic order, or give one to a crystal that really has none.", "A U can give moments to a compound with one d electron that really has none, as it does the metal SrVO₃, and VO₂, whose ions really pair.", "With a U, an order of the d orbitals can distort a crystal far more than it really does."], "caution": "Some of these results are doubtful; see the notes after them.", "values": {"infrared_active_lines": 64, "strongest_line_cm-1": 349, "its_intensity_km_per_mol": 430, "total_intensity_km_per_mol": 2537, "highest_polar_longitudinal_frequency_cm-1": 390, "lines": [{"frequency_cm-1": -13, "symmetry": "A2", "relative_intensity": null, "raman_active": true, "kinetic_energy": "Cl 46%, Rb 35%, Ti 19%"}, {"frequency_cm-1": 21, "symmetry": "A2", "relative_intensity": null, "raman_active": true, "kinetic_energy": "Cl 48%, Rb 42%"}, {"frequency_cm-1": 24, "symmetry": "A1 (∥ c)", "relative_intensity": 0, "raman_active": true, "kinetic_energy": "Cl 49%, Rb 45%"}, {"frequency_cm-1": 28, "symmetry": "B1 (∥ a)", "relative_intensity": 1, "raman_active": true, "kinetic_energy": "Cl 69%, Rb 22%", "motion": "turns Ti₂Cl₉ groups"}, {"frequency_cm-1": 29, "symmetry": "A1 (∥ c)", "relative_intensity": 0, "raman_active": true, "kinetic_energy": "Cl 48%, Rb 35%, Ti 17%", "motion": "shifts Ti₂Cl₉ groups"}, {"frequency_cm-1": 40, "symmetry": "B2 (∥ b)", "relative_intensity": 0, "raman_active": true, "kinetic_energy": "Cl 71%, Rb 19%", "motion": "turns Ti₂Cl₉ groups"}, {"frequency_cm-1": 42, "symmetry": "A2", "relative_intensity": null, "raman_active": true, "kinetic_energy": "Cl 99%", "motion": "turns Ti₂Cl₉ groups"}, {"frequency_cm-1": 42, "symmetry": "B1 (∥ a)", "relative_intensity": 0, "raman_active": true, "kinetic_energy": "Rb 67%, Cl 25%"}, {"frequency_cm-1": 45, "symmetry": "B2 (∥ b)", "relative_intensity": 0, "raman_active": true, "kinetic_energy": "Rb 68%, Cl 25%"}, {"frequency_cm-1": 56, "symmetry": "B1 (∥ a)", "relative_intensity": 0, "raman_active": true, "kinetic_energy": "Cl 99%", "motion": "turns Ti₂Cl₉ groups"}, {"frequency_cm-1": 57, "symmetry": "B2 (∥ b)", "relative_intensity": 1, "raman_active": true, "kinetic_energy": "Rb 87%"}, {"frequency_cm-1": 58, "symmetry": "A1 (∥ c)", "relative_intensity": 0, "raman_active": true, "kinetic_energy": "Rb 93%"}, {"frequency_cm-1": 58, "symmetry": "A1 (∥ c)", "relative_intensity": 0, "raman_active": true, "kinetic_energy": "Rb 97%"}, {"frequency_cm-1": 59, "symmetry": "A2", "relative_intensity": null, "raman_active": true, "kinetic_energy": "Rb 93%"}, {"frequency_cm-1": 60, "symmetry": "B2 (∥ b)", "relative_intensity": 0, "raman_active": true, "kinetic_energy": "Rb 92%"}, {"frequency_cm-1": 60, "symmetry": "B2 (∥ b)", "relative_intensity": 0, "raman_active": true, "kinetic_energy": "Rb 83%, Cl 16%"}, {"frequency_cm-1": 60, "symmetry": "A1 (∥ c)", "relative_intensity": 0, "raman_active": true, "kinetic_energy": "Rb 93%"}, {"frequency_cm-1": 60, "symmetry": "B1 (∥ a)", "relative_intensity": 0, "raman_active": true, "kinetic_energy": "Rb 73%, Cl 26%"}, {"frequency_cm-1": 62, "symmetry": "B2 (∥ b)", "relative_intensity": 0, "raman_active": true, "kinetic_energy": "Rb 86%"}, {"frequency_cm-1": 67, "symmetry": "A2", "relative_intensity": null, "raman_active": true, "kinetic_energy": "Cl 48%, Rb 46%"}, {"frequency_cm-1": 67, "symmetry": "A1 (∥ c)", "relative_intensity": 17, "raman_active": true, "kinetic_energy": "Rb 66%, Cl 27%"}, {"frequency_cm-1": 69, "symmetry": "B1 (∥ a)", "relative_intensity": 0, "raman_active": true, "kinetic_energy": "Cl 91%", "motion": "bends Ti₂Cl₉ groups"}, {"frequency_cm-1": 70, "symmetry": "A2", "relative_intensity": null, "raman_active": true, "kinetic_energy": "Cl 50%, Rb 46%"}, {"frequency_cm-1": 70, "symmetry": "A1 (∥ c)", "relative_intensity": 0, "raman_active": true, "kinetic_energy": "Rb 54%, Cl 41%"}, {"frequency_cm-1": 72, "symmetry": "A1 (∥ c)", "relative_intensity": 4, "raman_active": true, "kinetic_energy": "Rb 57%, Cl 36%"}, {"frequency_cm-1": 73, "symmetry": "B2 (∥ b)", "relative_intensity": 10, "raman_active": true, "kinetic_energy": "Rb 53%, Cl 33%"}, {"frequency_cm-1": 74, "symmetry": "B1 (∥ a)", "relative_intensity": 14, "raman_active": true, "kinetic_energy": "Rb 68%, Cl 24%"}, {"frequency_cm-1": 74, "symmetry": "B2 (∥ b)", "relative_intensity": 8, "raman_active": true, "kinetic_energy": "Rb 49%, Cl 35%, Ti 16%"}, {"frequency_cm-1": 80, "symmetry": "A2", "relative_intensity": null, "raman_active": true, "kinetic_energy": "Cl 87%", "motion": "bends Ti₂Cl₉ groups"}, {"frequency_cm-1": 81, "symmetry": "A2", "relative_intensity": null, "raman_active": true, "kinetic_energy": "Cl 79%, Rb 18%", "motion": "bends Ti₂Cl₉ groups"}, {"frequency_cm-1": 83, "symmetry": "A1 (∥ c)", "relative_intensity": 0, "raman_active": true, "kinetic_energy": "Cl 79%, Rb 17%", "motion": "bends Ti₂Cl₉ groups"}, {"frequency_cm-1": 85, "symmetry": "B1 (∥ a)", "relative_intensity": 4, "raman_active": true, "kinetic_energy": "Cl 98%", "motion": "bends Ti₂Cl₉ groups"}, {"frequency_cm-1": 91, "symmetry": "B2 (∥ b)", "relative_intensity": 1, "raman_active": true, "kinetic_energy": "Cl 92%", "motion": "bends Ti₂Cl₉ groups"}, {"frequency_cm-1": 100, "symmetry": "A2", "relative_intensity": null, "raman_active": true, "kinetic_energy": "Cl 88%", "motion": "bends Ti₂Cl₉ groups"}, {"frequency_cm-1": 102, "symmetry": "B1 (∥ a)", "relative_intensity": 15, "raman_active": true, "kinetic_energy": "Cl 75%", "motion": "bends Ti₂Cl₉ groups"}, {"frequency_cm-1": 109, "symmetry": "A2", "relative_intensity": null, "raman_active": true, "kinetic_energy": "Cl 98%", "motion": "bends Ti₂Cl₉ groups"}, {"frequency_cm-1": 111, "symmetry": "B1 (∥ a)", "relative_intensity": 2, "raman_active": true, "kinetic_energy": "Cl 97%", "motion": "bends Ti₂Cl₉ groups"}, {"frequency_cm-1": 120, "symmetry": "B1 (∥ a)", "relative_intensity": 16, "raman_active": true, "kinetic_energy": "Cl 82%", "motion": "bends Ti₂Cl₉ groups"}, {"frequency_cm-1": 120, "symmetry": "A1 (∥ c)", "relative_intensity": 0, "raman_active": true, "kinetic_energy": "Cl 89%", "motion": "bends Ti₂Cl₉ groups"}, {"frequency_cm-1": 121, "symmetry": "B2 (∥ b)", "relative_intensity": 0, "raman_active": true, "kinetic_energy": "Cl 72%, Ti 18%", "motion": "bends Ti₂Cl₉ groups"}, {"frequency_cm-1": 127, "symmetry": "A2", "relative_intensity": null, "raman_active": true, "kinetic_energy": "Cl 91%", "motion": "bends Ti₂Cl₉ groups"}, {"frequency_cm-1": 128, "symmetry": "B2 (∥ b)", "relative_intensity": 0, "raman_active": true, "kinetic_energy": "Cl 80%, Ti 17%", "motion": "bends Ti₂Cl₉ groups"}, {"frequency_cm-1": 129, "symmetry": "A1 (∥ c)", "relative_intensity": 0, "raman_active": true, "kinetic_energy": "Cl 85%", "motion": "bends Ti₂Cl₉ groups"}, {"frequency_cm-1": 140, "symmetry": "B2 (∥ b)", "relative_intensity": 1, "raman_active": true, "kinetic_energy": "Cl 93%", "motion": "bends Ti₂Cl₉ groups"}, {"frequency_cm-1": 144, "symmetry": "B1 (∥ a)", "relative_intensity": 1, "raman_active": true, "kinetic_energy": "Cl 78%, Ti 21%", "motion": "bends Ti₂Cl₉ groups"}, {"frequency_cm-1": 145, "symmetry": "A2", "relative_intensity": null, "raman_active": true, "kinetic_energy": "Cl 68%, Ti 32%", "motion": "bends Ti₂Cl₉ groups"}, {"frequency_cm-1": 146, "symmetry": "A1 (∥ c)", "relative_intensity": 0, "raman_active": true, "kinetic_energy": "Cl 92%", "motion": "bends Ti₂Cl₉ groups"}, {"frequency_cm-1": 156, "symmetry": "B2 (∥ b)", "relative_intensity": 0, "raman_active": true, "kinetic_energy": "Cl 76%, Ti 24%", "motion": "bends Ti₂Cl₉ groups"}, {"frequency_cm-1": 157, "symmetry": "A1 (∥ c)", "relative_intensity": 0, "raman_active": true, "kinetic_energy": "Cl 69%, Ti 31%", "motion": "bends Ti₂Cl₉ groups"}, {"frequency_cm-1": 165, "symmetry": "A2", "relative_intensity": null, "raman_active": true, "kinetic_energy": "Cl 90%", "motion": "bends Ti₂Cl₉ groups"}, {"frequency_cm-1": 166, "symmetry": "B1 (∥ a)", "relative_intensity": 11, "raman_active": true, "kinetic_energy": "Cl 91%", "motion": "bends Ti₂Cl₉ groups"}, {"frequency_cm-1": 167, "symmetry": "A1 (∥ c)", "relative_intensity": 14, "raman_active": true, "kinetic_energy": "Cl 87%", "motion": "bends Ti₂Cl₉ groups"}, {"frequency_cm-1": 172, "symmetry": "B2 (∥ b)", "relative_intensity": 0, "raman_active": true, "kinetic_energy": "Cl 93%", "motion": "bends Ti₂Cl₉ groups"}, {"frequency_cm-1": 178, "symmetry": "A1 (∥ c)", "relative_intensity": 0, "raman_active": true, "kinetic_energy": "Cl 90%", "motion": "bends Ti₂Cl₉ groups"}, {"frequency_cm-1": 179, "symmetry": "A2", "relative_intensity": null, "raman_active": true, "kinetic_energy": "Cl 98%", "motion": "stretches Ti–Cl antisymmetrically"}, {"frequency_cm-1": 179, "symmetry": "B1 (∥ a)", "relative_intensity": 0, "raman_active": true, "kinetic_energy": "Cl 98%", "motion": "stretches Ti–Cl antisymmetrically"}, {"frequency_cm-1": 180, "symmetry": "B2 (∥ b)", "relative_intensity": 3, "raman_active": true, "kinetic_energy": "Cl 90%", "motion": "bends Ti₂Cl₉ groups"}, {"frequency_cm-1": 187, "symmetry": "A1 (∥ c)", "relative_intensity": 0, "raman_active": true, "kinetic_energy": "Cl 90%", "motion": "bends Ti₂Cl₉ groups"}, {"frequency_cm-1": 187, "symmetry": "B2 (∥ b)", "relative_intensity": 0, "raman_active": true, "kinetic_energy": "Cl 90%", "motion": "bends Ti₂Cl₉ groups"}, {"frequency_cm-1": 189, "symmetry": "A1 (∥ c)", "relative_intensity": 0, "raman_active": true, "kinetic_energy": "Cl 86%", "motion": "bends Ti₂Cl₉ groups"}, {"frequency_cm-1": 190, "symmetry": "B2 (∥ b)", "relative_intensity": 0, "raman_active": true, "kinetic_energy": "Cl 88%", "motion": "bends Ti₂Cl₉ groups"}, {"frequency_cm-1": 213, "symmetry": "A2", "relative_intensity": null, "raman_active": true, "kinetic_energy": "Cl 95%", "motion": "stretches Ti–Cl"}, {"frequency_cm-1": 217, "symmetry": "B1 (∥ a)", "relative_intensity": 2, "raman_active": true, "kinetic_energy": "Cl 93%", "motion": "stretches Ti–Cl"}, {"frequency_cm-1": 222, "symmetry": "A1 (∥ c)", "relative_intensity": 0, "raman_active": true, "kinetic_energy": "Cl 94%", "motion": "stretches Ti–Cl"}, {"frequency_cm-1": 224, "symmetry": "B2 (∥ b)", "relative_intensity": 5, "raman_active": true, "kinetic_energy": "Cl 93%", "motion": "stretches Ti–Cl"}, {"frequency_cm-1": 249, "symmetry": "A1 (∥ c)", "relative_intensity": 48, "raman_active": true, "kinetic_energy": "Cl 72%, Ti 27%", "motion": "stretches Ti–Cl"}, {"frequency_cm-1": 264, "symmetry": "B2 (∥ b)", "relative_intensity": 0, "raman_active": true, "kinetic_energy": "Cl 83%, Ti 17%", "motion": "stretches Ti–Cl"}, {"frequency_cm-1": 276, "symmetry": "B2 (∥ b)", "relative_intensity": 0, "raman_active": true, "kinetic_energy": "Cl 92%", "motion": "stretches Ti–Cl symmetrically"}, {"frequency_cm-1": 277, "symmetry": "A1 (∥ c)", "relative_intensity": 0, "raman_active": true, "kinetic_energy": "Cl 91%", "motion": "stretches Ti–Cl symmetrically"}, {"frequency_cm-1": 288, "symmetry": "A2", "relative_intensity": null, "raman_active": true, "kinetic_energy": "Cl 54%, Ti 46%", "motion": "stretches Ti–Cl"}, {"frequency_cm-1": 288, "symmetry": "B1 (∥ a)", "relative_intensity": 97, "raman_active": true, "kinetic_energy": "Cl 55%, Ti 45%", "motion": "stretches Ti–Cl antisymmetrically"}, {"frequency_cm-1": 326, "symmetry": "B2 (∥ b)", "relative_intensity": 0, "raman_active": true, "kinetic_energy": "Cl 52%, Ti 48%", "motion": "stretches Ti–Cl antisymmetrically"}, {"frequency_cm-1": 328, "symmetry": "A1 (∥ c)", "relative_intensity": 33, "raman_active": true, "kinetic_energy": "Cl 56%, Ti 44%", "motion": "stretches Ti–Cl"}, {"frequency_cm-1": 331, "symmetry": "B1 (∥ a)", "relative_intensity": 92, "raman_active": true, "kinetic_energy": "Cl 52%, Ti 48%", "motion": "stretches Ti–Cl antisymmetrically"}, {"frequency_cm-1": 333, "symmetry": "A2", "relative_intensity": null, "raman_active": true, "kinetic_energy": "Cl 52%, Ti 47%", "motion": "stretches Ti–Cl antisymmetrically"}, {"frequency_cm-1": 343, "symmetry": "A1 (∥ c)", "relative_intensity": 6, "raman_active": true, "kinetic_energy": "Ti 56%, Cl 44%", "motion": "stretches Ti–Cl"}, {"frequency_cm-1": 346, "symmetry": "A1 (∥ c)", "relative_intensity": 66, "raman_active": true, "kinetic_energy": "Cl 62%, Ti 38%", "motion": "stretches Ti–Cl"}, {"frequency_cm-1": 349, "symmetry": "B2 (∥ b)", "relative_intensity": 100, "raman_active": true, "kinetic_energy": "Ti 56%, Cl 44%", "motion": "stretches Ti–Cl"}, {"frequency_cm-1": 376, "symmetry": "B2 (∥ b)", "relative_intensity": 0, "raman_active": true, "kinetic_energy": "Cl 54%, Ti 45%", "motion": "stretches Ti–Cl"}, {"frequency_cm-1": 380, "symmetry": "B2 (∥ b)", "relative_intensity": 10, "raman_active": true, "kinetic_energy": "Cl 52%, Ti 48%", "motion": "stretches Ti–Cl symmetrically"}, {"frequency_cm-1": 381, "symmetry": "A1 (∥ c)", "relative_intensity": 0, "raman_active": true, "kinetic_energy": "Cl 53%, Ti 47%", "motion": "stretches Ti–Cl symmetrically"}]}, "structure": {"cell": {"a": 6.972, "b": 12.233, "c": 17.652}, "sites": [["Rb", "4a", 0, 0.0071, 0], ["Rb", "4a", 0, 0.3246, 0.3247], ["Rb", "4a", 0, 0.3365, 0.6774], ["Ti", "4a", 0, 0.3373, 0.0951], ["Ti", "4a", 0, 0.3428, 0.9085], ["Cl", "4a", 0, 0.1707, 0.1634], ["Cl", "4a", 0, 0.1785, 0.838], ["Cl", "4a", 0, 0.4986, 0.0048], ["Cl", "8b", 0.2375, 0.2592, 0.0004], ["Cl", "8b", 0.245, 0.4253, 0.8386], ["Cl", "8b", 0.2481, 0.0867, 0.6632]], "relaxed_in": "r²SCAN+U+rVV10 (U = 1.4 eV on Ti)", "starting_structure": "a calculated one from the Materials Cloud three-dimensional crystals database, as copied in the data set Massive Atomic Diversity"}, "ground_state": {"method": "r²SCAN+U+rVV10", "program": "dft", "energy_above_hull_meV_per_atom": 0, "magnetic_order": "ferromagnetic", "kind_of_order_is_decided_in_this_method": false}, "notes_on_the_results": {"notes": ["The second strongest line, at 288 cm⁻¹, is 97% as strong as the strongest, so a small error could make them change places.", "The Born charges, as means over directions and each element's atoms, are 1.26 for Rb, 3.16 for Ti and −1.12 for Cl. A line's dipole needn't follow from the mean Born charges, since their principal values run from 2.53 to 3.92 for Ti and from −2.15 to −0.66 for Cl.", "The lowest vibration at Γ, at 13i cm⁻¹, is too near zero to tell whether the crystal would distort.", "The remaining notes are on the crystal's structure and ground state.", "The crystal's relaxation began in space group P6_3/mmc with 28 atoms in the primitive cell, and didn't keep that symmetry.", "The magnetic order is undecided, since the lowest states are too close to rank with confidence.", "The gap depends on the order: in r²SCAN+U+rVV10 and on the same k-points, another state, with opposed spins and no net moment, has a gap that is 0.05 eV wider."]}, "run_times": {"this_property": ["r²SCAN+U+rVV10 finite-difference Γ-point phonons with their ground state (28 atoms, 24 k-points, spin-polarised): 3.8 h on 16 vCPUs (Intel Xeon).", "r²SCAN+U+rVV10 single point with Berry-phase polarisation, 51 runs (28 atoms, 50 k-points, spin-polarised): 29 s to 4.1 min each on 16 vCPUs, summing to 97 min.", "HSE06 single point (28 atoms, 9 k-points, spin-polarised): 9.6 min on 16 vCPUs (Intel Xeon).", "HSE06 DFPT permittivity and Born charges with their ground state (28 atoms, 9 k-points, spin-polarised): 47 min on 32 vCPUs (Intel Xeon).", "Together these used 114 vCPU-hours."]}}